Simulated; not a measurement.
{"formula": "CaFeV(P2O7)2", "space_group": "P1", "property": "orbital make-up of the electronic states", "method": {"name": "r²SCAN+U (U = 2.5 eV on Fe and 1 eV on V), with Löwdin's projections of the states", "program": "our DFT code", "known_error": "In our tests on eleven compounds of Cr to Ni, VASP's U, which acts on other orbitals than our DFT code's, gave the d states 1 to 9 points more of the valence edge, in one made the lowest empty state another band's, and moved the d states' centre up by up to 0.4 eV and the anion's p down by up to 0.6 in the five where those were compared, while another choice of orbitals often changes a share by 10 to 60% of itself."}, "notes": ["Our DFT code projects the states on free atoms' orbitals, made orthogonal by Löwdin's method, and our own script averages over energy, so counts and shares are approximate.", "A shell's centre is the mean energy of the middle 80% of its filled states, over all its element's atoms, and its marks are the means around their 10% and 90% points. Its count includes its share of the bonds, so a formally empty shell has one too.", "Energies are from the valence-band top, and states are counted down to −12 eV. A shell may have gaps between its marks, so its centre is a mean and needn't be a level. Weight in a distant band can pull a mark far out, and the centre too.", "The U lowers the filled states of the shell that it acts on and raises the empty ones, so these figures depend on its size.", "The shares of the highest filled and the lowest empty state are means over any states that are degenerate with them. Those within 0.3 eV can differ, since a flatter band nearby can outweigh that state.", "The rest of the states lies in shells that aren't named, such as most elements' outer s, or in no orbital, as between the atoms. Most metals' empty p shells aren't projected on, so their neighbours' counts and shares take in part of that weight.", "The empty d shell of Ca is projected on for the shares, and not for the counts.", "The d shell of Ca is wide enough to take in part of the neighbours' states, so its weight in the filled states can be too high.", "The remaining notes are on the crystal's structure and ground state.", "In our tests on oxides, the gap in r²SCAN with a U missed measured ones by 0.5 eV on average, and was about as often too wide as too narrow.", "r²SCAN+U can choose the wrong magnetic order, or give one to a crystal that really has none."], "caution": "Some of these results are doubtful; see the notes after them.", "structure": {"cell": {"a": 4.911, "b": 6.754, "c": 8.569, "alpha": 85.54, "beta": 86.99, "gamma": 76.21}, "sites": [["Ca", "1a", -0.0399, 0.0562, -0.0291], ["Fe", "1a", 0.4627, 0.6809, 0.8569], ["V", "1a", 0.8603, 0.2791, 0.3869], ["P", "1a", 0.0045, 0.5084, 0.0711], ["P", "1a", 0.2699, 0.4824, 0.5637], ["P", "1a", 0.4256, 0.1253, 0.1692], ["P", "1a", 0.9483, 0.8795, 0.6293], ["O", "1a", 0.0304, 0.3758, 0.5488], ["O", "1a", 0.1393, 0.9432, 0.7393], ["O", "1a", 0.1358, 0.7194, 0.5177], ["O", "1a", 0.1155, 0.6949, 0.0194], ["O", "1a", 0.2304, 0.1107, 0.3085], ["O", "1a", 0.2668, 0.3153, 0.0544], ["O", "1a", 0.3739, 0.4584, 0.7266], ["O", "1a", 0.4922, 0.428, 0.4329], ["O", "1a", 0.4795, 0.959, 0.0547], ["O", "1a", 0.7261, 0.7931, 0.7156], ["O", "1a", 0.7082, 0.1641, 0.2074], ["O", "1a", 0.7912, 0.4624, 0.9671], ["O", "1a", 0.8177, 0.0559, 0.5117], ["O", "1a", 0.9171, 0.4993, 0.2456]], "relaxed_in": "r²SCAN+U (U = 2.5 eV on Fe and 1 eV on V)", "starting_structure": "a calculated one from the Alexandria database"}, "values": {"filled_shells": {"Fe 3d": {"electrons_per_atom": 6.2, "centre_eV": -3.17, "lower_mark_eV": -6.1, "upper_mark_eV": -0.3}, "V 3d": {"electrons_per_atom": 2.9, "centre_eV": -4.56, "lower_mark_eV": -8.5, "upper_mark_eV": -0.9}, "P 3p": {"electrons_per_atom": 1.1, "centre_eV": -7.04, "lower_mark_eV": -10.4, "upper_mark_eV": -3.9}, "O 2p": {"electrons_per_atom": 5.0, "centre_eV": -4.72, "lower_mark_eV": -8.4, "upper_mark_eV": -2.4}}, "shares_within_0.3_eV_of_the_valence_band_top_percent": {"Fe 3d": 92, "O 2p": 6, "the rest": 1}, "shares_within_0.3_eV_of_the_conduction_band_bottom_percent": {"V 3d": 75, "O 2p": 20, "P 3p": 1, "the rest": 3}, "shares_of_the_highest_filled_state_percent": {"Fe 3d": 92, "O 2p": 6, "the rest": 1}, "shares_of_the_lowest_empty_state_percent": {"V 3d": 75, "O 2p": 20, "P 3p": 2, "the rest": 3}, "other_spins_edge_below_the_valence_band_top_eV": 0.8, "other_spins_edge_above_the_conduction_band_bottom_eV": 0.81, "top_and_bottom_have_opposite_spins": true}, "ground_state": {"method": "r²SCAN+U", "program": "our DFT code", "energy_above_hull_meV_per_atom": 74, "magnetic_order": "ferromagnetic", "kind_of_order_is_decided_in_this_method": false}, "notes_on_the_results": {"notes": ["What a shell has below the lowest energy that is counted, as in the 2s bands of N, O and F, is left out, so its count can be short. That limit may run through a band here, so the marks and centres of P 3p may depend on it.", "The remaining notes are on the crystal's structure and ground state.", "The crystal's relaxation moved far from the starting structure.", "Another structure of this formula, one from the Materials Project in space group P1 too but with its atoms arranged differently, lies 55 meV per atom below the crystal.", "The magnetic order is undecided, since the lowest states are too close to rank with confidence.", "The electrons with a U may settle in several states, and this is the lowest that a search found in this cell."]}, "run_times": {"this_property": ["Our DFT code, r²SCAN+U single point with density of states, 2 runs (21 atoms, 120 k-points, 756-point k-mesh for the density of states, spin-polarised): 8.4 to 12 min each on 16 vCPUs (Intel Xeon).", "Of these, the runs added for the analysis of the shells (methods run: r²SCAN+U) used 2.3 vCPU-hours.", "Of these, the runs added for the analysis of the band edges (methods run: r²SCAN+U) used 3.2 vCPU-hours.", "A calculation may also rest on runs that weren't added for it."]}}